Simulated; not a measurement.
{"formula": "Li2O", "space_group": "Fm-3m", "property": "large polarons", "method": {"name": "r²SCAN, by Fröhlich's model and Feynman's solution of it, from the band masses, the Born charges and the vibrations at Γ", "program": "dft", "known_error": "In our tests on six simple semiconductors and halides, the electrons' coupling lay within 20% of the value that follows from measurements in five (listed by Devreese, arXiv:cond-mat/0004497) and was half of it in CuCl (whose measured phonon we took from memory), and holes, edges of d or f bands and compounds of Pb, Bi or Po weren't tested."}, "notes": ["Masses are in electron masses, at the polar phonons' energy from each band edge, and α is the Fröhlich coupling. The model leaves out short-range forces, which can trap a carrier whatever its α.", "The remaining notes are on the crystal's structure and ground state.", "The gap in r²SCAN is typically 20 to 30% too narrow, by our tests."], "caution": "Some of these results are doubtful; see the notes after them.", "structure": {"cell": {"a": 4.573}, "sites": [["Li", "8c", 0.25, 0.25, 0.25], ["O", "4a", 0, 0, 0]], "relaxed_in": "r²SCAN", "starting_structure": "a measured one from the Crystallography Open Database"}, "values": {"electron_frohlich_coupling": 1.98, "electron_polaron_binding_meV": 185, "electron_polaron_mass_m_e": 0.77, "hole_frohlich_coupling": 4.24, "hole_polaron_binding_meV": 410, "hole_polaron_mass_m_e": 8.1, "mean_longitudinal_polar_phonon_meV": 91}, "ground_state": {"method": "r²SCAN", "program": "dft", "energy_above_hull_meV_per_atom": 0, "magnetic_order": "none"}, "notes_on_the_results": {"notes": ["ε∞ is 2.74 and ε₀ is 6.99, and 1/ε∞ − 1/ε₀, as a mean over directions, is 0.222. The longitudinal polar modes that screen most lie at about 91 meV.", "Electrons, at X: the conductivity mass is 0.52, and α uses ⟨√m⟩² = 0.53. Summed over the polar modes, α is 1.98, and with a mean phonon of 91 meV the length √(ħ/2mω) is 8.9 Å. The polaron is bound by 185 meV, and its mass is 0.77.", "Holes, at Γ: the conductivity mass is 2.4, and α uses ⟨√m⟩² = 2.4, over 3 bands. Summed over the polar modes, α is 4.24, and with a mean phonon of 91 meV the length √(ħ/2mω) is 4.2 Å. The polaron is bound by 410 meV, and its mass is 8.1. With the band's anisotropy, the coupling is taken to add to the polaron's mass as α = 4.74 would in a round band. The bands' mixing, which is left out, would make the polaron heavier. By direction and band, the masses run from about 0.61 to 10 or more, so one mass stands for them only roughly. So heavy a carrier, with so short a length, may really be a small polaron, which this model doesn't describe."]}, "run_times": {"this_property": ["r²SCAN DFPT Γ-point phonons, permittivity and Born charges with their ground state (3 atoms, 7×7×7 k-mesh): 3 s on 4 vCPUs (AMD EPYC).", "r²SCAN single point with band energies, 2 runs (3 atoms, 7×7×7 k-mesh): 1 s (bands at 56 k-points) and 1 s (bands at 49 k-points) on 4 vCPUs (Intel Xeon).", "Together these used 20 vCPU-seconds."]}}